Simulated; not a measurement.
{"material": "amorphous SiO₂/largely crystalline HfO₂ with an oxide layer of 50% Nd and 50% P", "family": "dipole layers between amorphous silica and largely crystalline hafnia", "design": {"dopant": "Nd", "codopant": "P", "share": 50}, "added_cations_1e14_per_cm2": {"Nd": 3.63, "P": 3.63}, "method": "Learned potentials made this structure. NEP89 quenched the two films, and PET-MAD relaxed them, and then, with every mass set to 25 u, melted the middle of the stack at 5000 K, held it at 3200 K for 4.5 ps, cooled it to 1400 K in 9 ps and then to 100 K, and relaxed it. r²SCAN in our DFT code at 500 eV (PAW, Γ point, dipole correction) then relaxed it for up to 12 steps, towards 0.12 eV/Å. Atoms tagged 0 stayed where the potentials put them, and those tagged 2 moved as one body. The undoped stacks' and crystalline oxides' values were calculated beforehand in our DFT code, with the same PAW files. A threshold shift is the vacuum step of a blank, which is the same stack with a layer of HfO₂, less this stack's. The learned potential is poor for open 4f shells, so it melted La in place of Nd, and only the DFT relaxation tells the two apart. There Nd is trivalent, with its 4f electrons held in the core, so their levels are left out of the gap. In trials with P alone, no chain of bonds joined the silica to the hafnia in 3 of 16 cells. The shift of such a cell is that of two separate faces with the oxide between them, and not of a bonded gate stack.", "check_against_measurements": "This method missed its check: for six elements, differences between mean shifts were 0.32 V off, where 0.25 was allowed and predicting no change gives 0.44. That supports a large change's direction, and not its size. The other quantities are unchecked. No measured shift was compared for Nd. No measured shift was compared for P.", "limits": "There is no silicon channel, gate metal or fixed charge, and the layer was put at the interface by hand. The potentials have no explicit long-range electrostatics. PET-MAD's energies favour large dipoles more than r²SCAN's do, so it probably exaggerates differences between layers. The slab's free faces can set its gap. The melt's height is fixed by an assumed volume for each oxide, which the added thickness mostly repeats.", "note": "This is one small glass. Its step scatters from glass to glass by 0.6 to 1.2 V, depending on the layer, so only the mean of many is a prediction. A state's shares are as our DFT code divides it among the atoms, and another division would give other shares.", "caution": "Some of these results are doubtful; see the notes after them.", "zero_of_the_shifts": "The blank only adds HfO₂ to HfO₂, which should shift nothing, yet its vacuum step lies 0.26 ± 0.05 V from that of the stack with no layer, for an unknown cause. So the zero of these shifts is unsure by about that much, and those from the blank were mostly more negative than the measured ones.", "threshold_shift_of_all_cells_V": {"mean": -0.519, "standard_error": 0.081, "cells": 128, "mean_from_the_stack_with_no_layer": -0.254}, "r2SCAN": {"vacuum_step_hafnia_less_silica_eV": -0.335, "slab_gap_eV": 3.982, "highest_filled_state_shares": {"O": 0.95, "Si": 0.0, "Hf": 0.05, "Nd": 0.0, "P": 0.0}, "lowest_empty_state_shares": {"O": 0.7, "Si": 0.23, "Hf": 0.01, "Nd": 0.05, "P": 0.0}, "threshold_shift_V": -1.282, "largest_force_left_eV_per_angstrom": 0.108, "dopants": {"Nd": {"effective_coordination_number": 4.97, "oxygen_bond_angstrom": 2.368, "share_of_its_oxygens_on_Si": 0.45, "share_of_its_oxygens_on_Hf": 0.4}, "P": {"effective_coordination_number": 3.92, "oxygen_bond_angstrom": 1.541, "share_of_its_oxygens_on_Si": 0.12, "share_of_its_oxygens_on_Hf": 0.5}}, "Si_O_Si_bridges": 44, "oxygens_on_one_Si": 8, "O_O_bonds": 0}, "structure_from_the_learned_potentials": {"cell_angstrom": [10.5, 10.5, 30.0], "elements": "O O O O Si O Si O O O O O Si O O Si Si Si O Si Si O O O Si O Si O O Si O O O Si O O O O O Si Si O O Si O O O O O Si Si O O O O O O Si Si O Si O O O Si Si O O Si O O Si O O Hf Hf O O O O O O O O O Hf Hf O Hf O Hf Hf Hf Hf O O Hf O Hf O O O O O O O O Hf Hf O Hf Hf Hf O O O Hf O O O O O O Hf O Hf O O O O O O Hf Hf O O O Hf O O O O Hf Hf O O O Nd O P O Nd O O Nd O P O Nd O O O P P O O O O", "tags": "101100001101111010111001000011101101111100010001011101000000111001010010112112121122211212111222212212111212222211222221211211111212212111122212111111111111111111111111", "positions_angstrom": [[10.343, 0.452, 11.501], [8.443, 6.073, 7.842], [5.187, 4.949, 9.97], [4.824, 0.065, 19.187], [9.724, 2.888, 8.324], [2.887, 0.908, 8.028], [4.263, 3.494, 6.996], [10.034, 6.24, 5.832], [7.924, 1.341, 11.773], [9.689, 8.513, 12.087], [4.219, 4.968, 6.329], [9.653, 6.604, 10.228], [3.692, 1.715, 9.215], [2.644, 5.556, 10.58], [4.589, 7.264, 10.732], [7.697, 0.242, 5.853], [0.952, 3.116, 13.429], [8.454, 5.959, 6.209], [9.005, 1.9, 9.443], [2.194, 5.726, 12.167], [4.838, 7.133, 12.423], [3.634, 6.554, 8.191], [2.22, 6.694, 6.026], [7.703, 4.844, 14.69], [1.938, 1.7, 6.942], [7.77, 4.581, 5.619], [6.352, 8.117, 6.113], [4.83, 7.526, 5.969], [7.693, 4.926, 9.965], [7.608, 1.4, 10.144], [6.816, 4.158, 12.172], [3.028, 2.708, 6.24], [8.908, 8.767, 8.961], [8.964, 5.533, 9.253], [8.655, 2.882, 7.136], [10.155, 2.86, 12.449], [4.018, 3.555, 12.175], [3.44, 6.464, 12.924], [1.608, 4.54, 13.11], [6.454, 4.131, 10.587], [7.491, 9.409, 8.496], [9.236, 10.458, 5.41], [0.541, 7.594, 7.927], [9.435, 1.415, 12.4], [6.641, 9.567, 5.381], [3.904, 3.24, 8.588], [10.012, 4.357, 8.958], [7.154, 10.338, 9.842], [6.643, 8.289, 7.696], [3.989, 6.018, 9.764], [7.365, 5.309, 13.203], [1.83, 9.458, 12.439], [7.672, 0.173, 7.488], [0.871, 6.658, 12.145], [0.144, 10.117, 7.695], [0.609, 8.67, 5.526], [5.844, 3.1, 6.825], [0.024, 8.908, 8.775], [0.727, 7.261, 6.327], [7.322, 1.73, 5.301], [9.816, 6.898, 11.814], [9.747, 6.813, 15.868], [0.905, 9.095, 10.094], [1.306, 0.767, 5.77], [0.179, 10.134, 6.064], [0.466, 9.478, 11.661], [0.671, 2.4, 7.742], [8.699, 6.076, 12.608], [3.73, 6.478, 6.593], [7.495, 7.1, 5.567], [4.732, 0.6, 9.62], [7.357, 3.101, 6.208], [2.245, 3.86, 19.024], [0.057, 1.895, 20.875], [7.493, 7.144, 24.271], [0.814, 3.879, 20.416], [5.175, 8.938, 17.256], [8.641, 1.894, 24.698], [2.141, 2.038, 13.056], [8.967, 3.645, 22.886], [6.017, 2.585, 16.919], [7.558, 5.355, 20.496], [3.39, 5.39, 24.696], [0.993, 3.641, 22.693], [0.954, 8.893, 24.651], [6.25, 0.256, 20.504], [10.14, 0.956, 15.702], [8.642, 8.892, 24.699], [3.615, 5.186, 19.462], [6.242, 3.646, 22.686], [1.239, 7.111, 20.533], [5.707, 0.469, 17.275], [1.074, 0.009, 20.548], [7.493, 3.644, 24.272], [3.396, 8.897, 24.695], [6.2, 8.895, 24.64], [4.832, 8.896, 23.165], [2.818, 1.883, 10.658], [10.084, 8.894, 23.176], [3.396, 1.894, 24.695], [7.149, 4.774, 17.466], [3.712, 3.644, 22.878], [9.208, 0.782, 13.876], [9.893, 3.595, 18.873], [5.13, 8.821, 20.988], [3.717, 7.144, 22.886], [10.108, 10.492, 19.03], [4.832, 1.896, 23.165], [7.496, 0.143, 24.272], [0.952, 1.895, 24.653], [10.084, 1.895, 23.178], [2.246, 3.642, 24.276], [4.011, 8.638, 19.122], [2.107, 0.985, 19.043], [8.965, 7.147, 22.88], [6.196, 5.395, 24.643], [2.246, 7.144, 24.276], [6.243, 7.142, 22.684], [0.995, 7.147, 22.692], [2.316, 5.395, 20.971], [3.716, 0.147, 22.879], [2.777, 6.938, 19.016], [10.33, 8.893, 21.026], [2.251, 0.144, 24.277], [10.45, 7.238, 19.0], [6.474, 6.987, 20.636], [9.072, 1.953, 16.944], [7.325, 0.459, 18.643], [5.245, 1.918, 21.101], [0.948, 5.398, 24.644], [5.036, 8.692, 12.781], [8.638, 5.397, 24.695], [4.83, 5.394, 23.167], [9.099, 1.774, 19.057], [6.2, 1.897, 24.639], [5.36, 6.945, 18.953], [10.34, 5.489, 21.072], [6.52, 3.681, 20.701], [7.62, 8.632, 20.304], [8.969, 0.144, 22.886], [0.994, 0.143, 22.696], [6.244, 0.143, 22.686], [9.205, 8.688, 19.15], [10.08, 5.397, 23.171], [5.012, 5.322, 21.067], [6.486, 0.209, 15.472], [0.36, 2.856, 14.924], [5.991, 7.005, 16.586], [5.365, 3.807, 18.989], [2.479, 0.437, 17.641], [3.732, 1.065, 17.036], [6.908, 10.007, 13.595], [8.194, 8.03, 17.403], [6.505, 2.596, 10.022], [3.659, 9.703, 11.069], [2.377, 8.977, 20.507], [8.923, 8.081, 15.988], [6.104, 6.393, 13.1], [9.28, 4.473, 16.454], [7.744, 2.09, 20.496], [1.335, 0.747, 16.648], [7.745, 8.103, 14.982], [5.813, 3.968, 17.482], [3.44, 2.201, 12.14], [9.697, 9.414, 15.952], [4.333, 1.011, 12.484], [2.595, 9.422, 17.782], [4.733, 4.904, 16.923]]}, "structure_after_r2SCAN": {"cell_angstrom": [10.5, 10.5, 30.0], "elements": "O O O O Si O Si O O O O O Si O O Si Si Si O Si Si O O O Si O Si O O Si O O O Si O O O O O Si Si O O Si O O O O O Si Si O O O O O O Si Si O Si O O O Si Si O O Si O O Si O O Hf Hf O O O O O O O O O Hf Hf O Hf O Hf Hf Hf Hf O O Hf O Hf O O O O O O O O Hf Hf O Hf Hf Hf O O O Hf O O O O O O Hf O Hf O O O O O O Hf Hf O O O Hf O O O O Hf Hf O O O Nd O P O Nd O O Nd O P O Nd O O O P P O O O O", "tags": "101100001101111010111001000011101101111100010001011101000000111001010010112112121122211212111222212212111212222211222221211211111212212111122212111111111111111111111111", "positions_angstrom": [[10.244, 0.495, 11.408], [8.443, 6.073, 7.842], [5.173, 5.032, 9.944], [4.573, 0.785, 18.861], [9.724, 2.888, 8.324], [2.887, 0.908, 8.028], [4.263, 3.494, 6.996], [10.034, 6.24, 5.832], [7.846, 1.442, 11.686], [9.628, 8.571, 12.014], [4.219, 4.968, 6.329], [9.675, 6.628, 10.186], [3.667, 1.718, 9.231], [2.627, 5.659, 10.537], [4.551, 7.4, 10.657], [7.697, 0.242, 5.853], [0.859, 3.268, 13.295], [8.454, 5.959, 6.209], [8.981, 1.905, 9.412], [2.176, 5.864, 12.108], [4.832, 7.271, 12.34], [3.634, 6.554, 8.191], [2.22, 6.694, 6.026], [7.613, 4.942, 14.558], [1.938, 1.7, 6.942], [7.77, 4.581, 5.619], [6.352, 8.117, 6.113], [4.83, 7.526, 5.969], [7.681, 4.95, 9.939], [7.552, 1.438, 10.059], [6.762, 4.182, 12.114], [3.028, 2.708, 6.24], [8.907, 8.778, 8.962], [8.97, 5.538, 9.25], [8.655, 2.882, 7.136], [10.149, 2.94, 12.22], [4.026, 3.546, 12.078], [3.434, 6.6, 12.846], [1.611, 4.636, 12.967], [6.422, 4.168, 10.533], [7.491, 9.409, 8.496], [9.236, 10.458, 5.41], [0.541, 7.594, 7.927], [9.382, 1.518, 12.28], [6.641, 9.567, 5.381], [3.904, 3.24, 8.588], [10.012, 4.357, 8.958], [7.13, 10.358, 9.815], [6.643, 8.289, 7.696], [3.982, 6.099, 9.75], [7.317, 5.384, 13.081], [1.738, 9.584, 12.449], [7.672, 0.173, 7.488], [0.86, 6.796, 12.114], [0.144, 10.117, 7.695], [0.609, 8.67, 5.526], [5.844, 3.1, 6.825], [0.024, 8.908, 8.775], [0.727, 7.261, 6.327], [7.322, 1.73, 5.301], [9.796, 6.966, 11.768], [9.438, 7.336, 15.607], [0.911, 9.126, 10.089], [1.306, 0.767, 5.77], [0.179, 10.134, 6.064], [0.397, 9.545, 11.638], [0.671, 2.4, 7.742], [8.694, 6.093, 12.516], [3.73, 6.478, 6.593], [7.495, 7.1, 5.567], [4.703, 0.615, 9.675], [7.357, 3.101, 6.208], [1.982, 4.604, 18.673], [-0.196, 2.607, 20.545], [7.263, 7.862, 23.919], [0.584, 4.608, 20.095], [4.915, 9.633, 16.942], [8.411, 2.612, 24.347], [2.066, 2.152, 13.037], [8.737, 4.363, 22.534], [5.76, 3.244, 16.647], [7.293, 6.037, 20.133], [3.16, 6.108, 24.345], [0.763, 4.359, 22.342], [0.724, 9.611, 24.3], [5.992, 0.967, 20.174], [9.791, 1.438, 15.629], [8.412, 9.61, 24.348], [3.348, 5.925, 19.143], [6.011, 4.364, 22.335], [0.974, 7.85, 20.176], [5.485, 1.147, 16.971], [0.856, 0.717, 20.206], [7.263, 4.362, 23.921], [3.166, 9.615, 24.344], [5.97, 9.613, 24.289], [4.602, 9.614, 22.814], [2.751, 1.857, 10.655], [9.854, 9.612, 22.825], [3.165, 2.612, 24.343], [6.922, 5.434, 17.174], [3.482, 4.362, 22.526], [9.093, 0.967, 13.767], [9.645, 4.301, 18.581], [4.907, 9.523, 20.638], [3.487, 7.863, 22.534], [9.9, 11.234, 18.674], [4.602, 2.614, 22.814], [7.266, 0.861, 23.921], [0.721, 2.614, 24.302], [9.854, 2.613, 22.826], [2.016, 4.361, 23.924], [3.773, 9.34, 18.797], [1.906, 1.704, 18.713], [8.735, 7.865, 22.529], [5.966, 6.113, 24.291], [2.016, 7.862, 23.925], [6.013, 7.861, 22.333], [0.765, 7.865, 22.34], [2.072, 6.122, 20.65], [3.486, 0.865, 22.527], [2.508, 7.662, 18.685], [10.082, 9.632, 20.657], [2.02, 0.862, 23.926], [10.223, 8.018, 18.63], [6.256, 7.688, 20.291], [8.781, 2.634, 16.739], [7.12, 1.064, 18.36], [4.958, 2.635, 20.748], [0.718, 6.116, 24.293], [4.99, 8.829, 12.721], [8.408, 6.115, 24.344], [4.599, 6.112, 22.816], [8.858, 2.48, 18.821], [5.97, 2.615, 24.288], [5.08, 7.613, 18.627], [10.094, 6.217, 20.707], [6.211, 4.4, 20.337], [7.418, 9.286, 19.959], [8.738, 0.862, 22.535], [0.764, 0.861, 22.345], [6.013, 0.861, 22.334], [8.948, 9.438, 18.742], [9.85, 6.115, 22.82], [4.763, 6.028, 20.729], [6.447, 0.9, 15.279], [0.114, 3.199, 14.718], [5.72, 7.662, 16.361], [5.052, 4.562, 18.608], [2.255, 1.114, 17.322], [3.49, 1.713, 16.661], [6.597, 10.536, 13.408], [7.822, 8.408, 17.203], [6.465, 2.648, 9.914], [3.541, 9.756, 11.111], [2.146, 9.693, 20.192], [8.607, 8.571, 15.835], [6.119, 6.515, 12.899], [9.083, 5.016, 16.297], [7.44, 2.806, 20.168], [1.075, 1.355, 16.359], [7.481, 8.714, 14.778], [5.578, 4.658, 17.12], [3.366, 2.235, 12.132], [9.38, 9.894, 16.089], [4.245, 1.028, 12.521], [2.352, 10.104, 17.492], [4.567, 5.578, 16.432]]}, "notes_on_the_results": {"known_limit": "Where our DFT code holds a lanthanide's 4f shell in the core, it uses pslibrary's PAW files with an added f projector. That projector was set by agreement with VASP, so a repeat in VASP isn't wholly independent. "}, "run_times": ["melt and quench of 2 cells with the learned potential PET-MAD, 64 runs (168 atoms): 2,090 to 5,038 s each on 4 vCPUs (AMD EPYC, Intel Xeon).", "r²SCAN relaxation in our DFT code, 128 runs (168 atoms): 156 to 801 s each on 16 vCPUs (AMD EPYC, Intel Xeon).", "HSE06 single point in our DFT code, 4 runs (168 atoms): 459 to 855 s each on 16 vCPUs (AMD EPYC, Intel Xeon)."]}